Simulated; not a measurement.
{"series": "GaN with 8 Ca on cation sites and 8 Ti on cation sites, in a cell of 48 formula units, as a film", "what_changes": "the strain", "about": "These values are gathered from the members' own records, and the series may have further members that aren't given here. A pair of members is compared in the methods that have both. The methods disagree on it if two put it in opposite orders, each by more than any stated margin, and it's otherwise too close to tell if one is within that margin. Signs are counted likewise. A percentage is null where the mean size is within the margin. Agreement between methods doesn't show that they're right.", "quantities": [{"quantity": "the wurtzite phase's gap, in eV", "methods_and_checks": ["DFT, from structures that the learned potential PET-MAD proposed. Each semilocal functional has its own relaxations, and any other method is a single point on those of r²SCAN+rVV10. A film is a bulk cell, strained from its own composition's stress-free wurtzite phase. The gap counts a defect's level. The nearest checks against measurements follow. The HSE06 gap, against AlScN, AlBN, AlYN and ZnMgO films: 12% off on 13 values (mark 10%); the changes are 39% off; 7 of 8 go the right way. This missed our marks."], "members": [{"member": "-2%", "r²SCAN+rVV10": 1.71, "r²SCAN": 1.72, "PBEsol": 1.44, "LDA": 1.4, "HSE06": 2.57}, {"member": "0%", "r²SCAN+rVV10": 1.74, "r²SCAN": 1.75, "PBEsol": 1.47, "LDA": 1.44, "HSE06": 2.61}, {"member": "2%", "r²SCAN+rVV10": 1.74, "r²SCAN": 1.75, "PBEsol": 1.49, "LDA": 1.45, "HSE06": 2.63}], "agreement": {"margin": 0.03, "all methods": {"on_each_member's_sign": {"agree": 3, "disagree": 0}, "on_each_pair's_order": {"agree": 0, "disagree": 0, "too_close_to_tell": 3}}, "r²SCAN against r²SCAN+rVV10": {"on_each_member's_sign": {"agree": 3, "disagree": 0}, "on_each_pair's_order": {"agree": 0, "disagree": 0, "too_close_to_tell": 3}, "mean_difference": 0.01, "mean_absolute_difference_as_percent_of_the_mean_size": 0.6, "mean_absolute_difference_in_changes_between_members_as_percent_of_their_mean_size": null}, "PBEsol against r²SCAN+rVV10": {"on_each_member's_sign": {"agree": 3, "disagree": 0}, "on_each_pair's_order": {"agree": 0, "disagree": 0, "too_close_to_tell": 3}, "mean_difference": -0.263, "mean_absolute_difference_as_percent_of_the_mean_size": 15.2, "mean_absolute_difference_in_changes_between_members_as_percent_of_their_mean_size": null}, "LDA against r²SCAN+rVV10": {"on_each_member's_sign": {"agree": 3, "disagree": 0}, "on_each_pair's_order": {"agree": 0, "disagree": 0, "too_close_to_tell": 3}, "mean_difference": -0.3, "mean_absolute_difference_as_percent_of_the_mean_size": 17.3, "mean_absolute_difference_in_changes_between_members_as_percent_of_their_mean_size": null}, "HSE06 against r²SCAN+rVV10": {"on_each_member's_sign": {"agree": 3, "disagree": 0}, "on_each_pair's_order": {"agree": 0, "disagree": 0, "too_close_to_tell": 3}, "mean_difference": 0.873, "mean_absolute_difference_as_percent_of_the_mean_size": 50.5, "mean_absolute_difference_in_changes_between_members_as_percent_of_their_mean_size": null}}}, {"quantity": "the barrier to uniform reversal by the layered hexagonal structure, in meV per formula unit", "methods_and_checks": ["DFT, from structures that the learned potential PET-MAD proposed. Each semilocal functional has its own relaxations, and any other method is a single point on those of r²SCAN+rVV10. A film is a bulk cell, strained from its own composition's stress-free wurtzite phase. A barrier is its top over the starting state, so it leaves out the larger climb from any lower structure on the way. Barriers have no measured values. The nearest checks against measurements follow, for r²SCAN+rVV10. The steepest slope of a uniform reversal's energy against its polarisation, in stress-free cells, against alloy films' coercive fields: 4.0 times as large on 9 values (mark 50%). This missed our marks. In clamped AlScN it's 6 times. Films switch by nuclei and moving walls. That slope's relative changes, against those of coercive fields: the changes are 39% off; 12 of 14 go the right way. This met our marks."], "members": [{"member": "-2%", "r²SCAN+rVV10": 477.1, "r²SCAN": 468.0, "PBEsol": 448.0, "LDA": 466.3, "HSE06": 481.1}, {"member": "0%", "r²SCAN+rVV10": 380.1, "r²SCAN": 382.7, "PBEsol": 354.8, "LDA": 364.0, "HSE06": 394.0}, {"member": "2%", "r²SCAN+rVV10": 284.6, "r²SCAN": 291.9, "PBEsol": 261.9, "LDA": 265.3, "HSE06": 300.8}], "agreement": {"margin": 2.0, "all methods": {"on_each_member's_sign": {"agree": 3, "disagree": 0}, "on_each_pair's_order": {"agree": 3, "disagree": 0}}, "r²SCAN against r²SCAN+rVV10": {"on_each_member's_sign": {"agree": 3, "disagree": 0}, "on_each_pair's_order": {"agree": 3, "disagree": 0}, "mean_difference": 0.267, "mean_absolute_difference_as_percent_of_the_mean_size": 1.7, "mean_absolute_difference_in_changes_between_members_as_percent_of_their_mean_size": 8.5}, "PBEsol against r²SCAN+rVV10": {"on_each_member's_sign": {"agree": 3, "disagree": 0}, "on_each_pair's_order": {"agree": 3, "disagree": 0}, "mean_difference": -25.7, "mean_absolute_difference_as_percent_of_the_mean_size": 6.8, "mean_absolute_difference_in_changes_between_members_as_percent_of_their_mean_size": 3.3}, "LDA against r²SCAN+rVV10": {"on_each_member's_sign": {"agree": 3, "disagree": 0}, "on_each_pair's_order": {"agree": 3, "disagree": 0}, "mean_difference": -15.4, "mean_absolute_difference_as_percent_of_the_mean_size": 4.0, "mean_absolute_difference_in_changes_between_members_as_percent_of_their_mean_size": 4.4}, "HSE06 against r²SCAN+rVV10": {"on_each_member's_sign": {"agree": 3, "disagree": 0}, "on_each_pair's_order": {"agree": 3, "disagree": 0}, "mean_difference": 11.4, "mean_absolute_difference_as_percent_of_the_mean_size": 3.0, "mean_absolute_difference_in_changes_between_members_as_percent_of_their_mean_size": 6.3}}}, {"quantity": "the barrier on the lowest free path found, in meV per formula unit", "methods_and_checks": ["DFT, from structures that the learned potential PET-MAD proposed. Each semilocal functional has its own relaxations, and any other method is a single point on those of r²SCAN+rVV10. A film is a bulk cell, strained from its own composition's stress-free wurtzite phase. A barrier is its top over the starting state, so it leaves out the larger climb from any lower structure on the way. On a free path the rows of atoms needn't reverse in step, so its barrier depends on the cell's size. The main method is r²SCAN+rVV10. The other methods have only the saddle that is highest in the main one. Barriers have no measured values. The nearest checks against measurements follow, for r²SCAN+rVV10. The steepest slope of a uniform reversal's energy against its polarisation, in stress-free cells, against alloy films' coercive fields: 4.0 times as large on 9 values (mark 50%). This missed our marks. In clamped AlScN it's 6 times. Films switch by nuclei and moving walls. That slope's relative changes, against those of coercive fields: the changes are 39% off; 12 of 14 go the right way. This met our marks."], "members": [{"member": "-2%", "r²SCAN+rVV10": 81.2, "r²SCAN": 77.6, "PBEsol": 74.7, "LDA": 80.0, "HSE06": 76.1}, {"member": "0%", "r²SCAN+rVV10": 72.6, "r²SCAN": 69.8, "PBEsol": 66.8, "LDA": 71.2, "HSE06": 68.9}, {"member": "2%", "r²SCAN+rVV10": 73.4, "r²SCAN": 70.7, "PBEsol": 69.1, "LDA": 72.2, "HSE06": 70.7}], "agreement": {"margin": 2.0, "all methods": {"on_each_member's_sign": {"agree": 3, "disagree": 0}, "on_each_pair's_order": {"agree": 2, "disagree": 0, "too_close_to_tell": 1}}, "r²SCAN against r²SCAN+rVV10": {"on_each_member's_sign": {"agree": 3, "disagree": 0}, "on_each_pair's_order": {"agree": 2, "disagree": 0, "too_close_to_tell": 1}, "mean_difference": -3.03, "mean_absolute_difference_as_percent_of_the_mean_size": 4.0, "mean_absolute_difference_in_changes_between_members_as_percent_of_their_mean_size": 10.5}, "PBEsol against r²SCAN+rVV10": {"on_each_member's_sign": {"agree": 3, "disagree": 0}, "on_each_pair's_order": {"agree": 2, "disagree": 0, "too_close_to_tell": 1}, "mean_difference": -5.53, "mean_absolute_difference_as_percent_of_the_mean_size": 7.3, "mean_absolute_difference_in_changes_between_members_as_percent_of_their_mean_size": 25.6}, "LDA against r²SCAN+rVV10": {"on_each_member's_sign": {"agree": 3, "disagree": 0}, "on_each_pair's_order": {"agree": 2, "disagree": 0, "too_close_to_tell": 1}, "mean_difference": -1.27, "mean_absolute_difference_as_percent_of_the_mean_size": 1.7, "mean_absolute_difference_in_changes_between_members_as_percent_of_their_mean_size": 2.3}, "HSE06 against r²SCAN+rVV10": {"on_each_member's_sign": {"agree": 3, "disagree": 0}, "on_each_pair's_order": {"agree": 2, "disagree": 0, "too_close_to_tell": 1}, "mean_difference": -3.83, "mean_absolute_difference_as_percent_of_the_mean_size": 5.1, "mean_absolute_difference_in_changes_between_members_as_percent_of_their_mean_size": 27.9}}}, {"quantity": "the polarisation that reverses by the layered hexagonal structure, in μC/cm²", "methods_and_checks": ["DFT, from structures that the learned potential PET-MAD proposed. Each semilocal functional has its own relaxations, and any other method is a single point on those of r²SCAN+rVV10. A film is a bulk cell, strained from its own composition's stress-free wurtzite phase. The nearest checks against measurements follow, for r²SCAN+rVV10. The polarisation, against the remanent one of AlScN, AlBN, AlYN, AlGdN, GaScN and ZnMgO films: 7% off on 15 values (mark 10%); the changes are 37% off; 6 of 6 go the right way. This met our marks."], "members": [{"member": "-2%", "r²SCAN+rVV10": 129.5, "r²SCAN": 128.8, "PBEsol": 129.4, "LDA": 132.0}, {"member": "0%", "r²SCAN+rVV10": 120.4, "r²SCAN": 120.1, "PBEsol": 120.4, "LDA": 122.5}, {"member": "2%", "r²SCAN+rVV10": 111.9, "r²SCAN": 111.9, "PBEsol": 111.8, "LDA": 113.4}], "agreement": {"margin": 0.3, "all methods": {"on_each_member's_sign": {"agree": 3, "disagree": 0}, "on_each_pair's_order": {"agree": 3, "disagree": 0}}, "r²SCAN against r²SCAN+rVV10": {"on_each_member's_sign": {"agree": 3, "disagree": 0}, "on_each_pair's_order": {"agree": 3, "disagree": 0}, "mean_difference": -0.333, "mean_absolute_difference_as_percent_of_the_mean_size": 0.3, "mean_absolute_difference_in_changes_between_members_as_percent_of_their_mean_size": 4.0}, "PBEsol against r²SCAN+rVV10": {"on_each_member's_sign": {"agree": 3, "disagree": 0}, "on_each_pair's_order": {"agree": 3, "disagree": 0}, "mean_difference": -0.0667, "mean_absolute_difference_as_percent_of_the_mean_size": 0.1, "mean_absolute_difference_in_changes_between_members_as_percent_of_their_mean_size": 0.6}, "LDA against r²SCAN+rVV10": {"on_each_member's_sign": {"agree": 3, "disagree": 0}, "on_each_pair's_order": {"agree": 3, "disagree": 0}, "mean_difference": 2.03, "mean_absolute_difference_as_percent_of_the_mean_size": 1.7, "mean_absolute_difference_in_changes_between_members_as_percent_of_their_mean_size": 5.7}}}]}